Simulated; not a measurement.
{"property": "binding of a point defect to a dislocation", "host": "GaN", "host_structure": "wurtzite", "dislocation": "threading edge (a-type) dislocation", "burgers_vector": "1/3⟨11-20⟩, 3.18 Å long", "line": "[0001]", "glide_plane": "{1-100}", "form": "5/7 ring (rings as seen along the line)", "defect": "S in place of N", "series": ["Substitutes for N, and its vacancy, at the threading edge (a-type) dislocation (5/7 ring) in GaN, by defect", "S in place of N at the dislocations of GaN, by dislocation"], "definition": "The defect's energy in the perfect crystal less that at its best place found at the core, each over the same cell without it, so that a positive value means attraction. The defect is defined by the atoms added and removed, and may take any shape. The main value has the Fermi level 51% of the way up each method's own gap, which is about as near to the middle as the clean cores stay neutral in HSE06, and on each side the charge that HSE06 makes stable there, among those found. The cores' own bands keep their filling.", "cell": "A periodic cell of 680 atoms, 10.4 Å long along the line, has two straight dislocations of opposite sign. Each lies 17 Å from the nearest other, and the cell was strained to cancel its mean stress, except along the line. One dislocation takes the defect.", "method": "Plane-wave PAW DFT in our DFT code, at 0 K, with no vibrations or spin–orbit coupling. Every run has a cutoff of 330 eV (the middle of its fade, and below the program's default for many elements) and Gaussian smearing of 0.01 eV. r²SCAN relaxed the structures, at its own lattice. The values in HSE06 and a dielectric-dependent r²SCAN hybrid (18.4% exact exchange, which is 1/ε∞ in r²SCAN) are single points on those. Each supercell's energy follows our DFT code's search for lower electronic states, magnetic ones included. The reference is a perfect supercell of 672 atoms with the same length along the line. Forces are under 0.02 eV/Å, at the k-point (¼, ¼, ¼). Charged cells have Kumagai and Oba's correction, with r²SCAN's static permittivity (a mean of 9.9), and the two cells are aligned by the potential at the atoms farthest from the cores. A charge counts only where our own test finds its carriers bound to the defect, and not spread through the cell or along a core. A carrier that only a hybrid's own relaxation would trap is missed.", "search": "At the core the learned potential PET-MAD made 60 relaxations, from unlike sites and from random leaps. At each charge of the main search another learned potential relaxed 40 starts. DFT relaxed 15 structures: the lowest of those and some sites picked for their strain or bonding, and at other charges its own lowest and some with a bond opened. The perfect crystal was searched likewise, with 3 in DFT.", "known_errors": "This kind of calculation missed its small check against measurements. In Si, r²SCAN binds neutral O 44% and neutral B 90% more strongly than measured, and neutral Au 53% more weakly, though measurements average over sites. A weaker check of sites, mostly against images of nitride alloys, passed with 9 of 10: in eight cases in GaN, AlN and diamond (four from one experiment) r²SCAN puts the solute on the observed side of the core, as its size alone would, and in GaN it picks the dislocation that gathers more Al, but not the one that gathers more Mg. Binding energies in other hosts, and the charge levels, are unchecked. In 15 repeats, a cell with 1.8 times the atoms changed r²SCAN's binding by 0.025 eV (3%) on average, and by up to 0.08 eV (20%) for a charged dopant in GaAs. In 5, a longer line changed it by 0.016 eV (1%) on average. In 29 random cases, two searches from different seeds, one twice as wide and neither with exchanges of atoms, gave main values within 0.05 eV in 25. For a vacancy and an interstitial in SiC they differed by 0.6 and 0.7 eV (19 and 66%). In 6 cases the energy at some charge differed by over 0.1 eV, so the other charges and the levels are less sure. On 67 bindings in 14 semiconductors, r²SCAN in VASP differed by 0.024 eV (2%) on average, and at most by 0.18 eV (43%), for Cu in InP. That leaves out five in which VASP ended in another spin state, and those in which it gave no value. In 58 tests of r²SCAN, PBEsol and RPBE on small cells, these settings gave forces within 0.5% of those at 600 eV with the default cores.", "charge": {"at_the_core": 1, "in_the_perfect_crystal": 1}, "binding_energy_eV": {"r²SCAN": 1.67, "HSE06": 1.7, "dielectric-dependent r²SCAN hybrid": 1.77}, "agreement": "All find attraction. They span 0.10 eV, or 6% of their mean size.", "by_charge": {"+2": {"r²SCAN at the core": "changes the other dislocation's bonds, probably by passing carriers to it", "r²SCAN in the perfect crystal": "not calculated"}, "+1": {"r²SCAN at the core": "4 Ga at 2.32–2.41 Å, 0.0 μB", "r²SCAN in the perfect crystal": "4 Ga at 2.26–2.27 Å, 0.0 μB", "binding_eV": {"r²SCAN": 1.67, "HSE06": 1.7}}, "0": {"r²SCAN at the core": "3 Ga + 1 N at 2.19–2.37 Å, 1.0 μB", "r²SCAN in the perfect crystal": "leaves electrons in a band"}, "−1": {"r²SCAN at the core": "3 Ga + 1 N at 2.14–2.63 Å, 0.0 μB", "r²SCAN in the perfect crystal": "leaves electrons in a band"}, "−3": {"r²SCAN at the core": "leaves electrons in a band", "r²SCAN in the perfect crystal": "not calculated"}}, "charge_levels": {"about": "Transitions between the charges that count, in eV above the perfect crystal's valence edge, so with no shallow, hydrogen-like ones. HSE06 has only the charges that r²SCAN makes stable, or nearly so, in or near its gap, at the core or in the crystal. The core's are given only within the window in which the clean core stays neutral, as judged by the clean array's bands and by opening a bond to trap two carriers, with like trials of one.", "r²SCAN": {"crystal's_gap": 2.37, "in_the_perfect_crystal": "none found", "window": [1.14, 1.99], "at_the_core": "none found", "binding_eV_with_the_Fermi_level_at_the_window's_ends": [1.67, 1.67]}, "HSE06": {"crystal's_gap": 3.21, "in_the_perfect_crystal": "none found", "window": [1.6, 2.8], "at_the_core": {"+1/−1": 2.66}, "binding_eV_with_the_Fermi_level_at_the_window's_ends": [1.7, 1.98]}}, "by_place": {"about": "r²SCAN's binding at each unlike place that it relaxed, with the charge +1 there and in the perfect crystal.", "columns": ["x from the core's middle (Å)", "y", "the clean site's volume (% over the crystal's)", "nearest atoms", "binding (eV)"], "rows": [[0.1, 3.6, 18.4, "4 Ga at 2.32–2.41 Å", 1.67], [-0.6, 0.0, -3.5, "1 N at 1.73 Å", 1.45], [-1.7, 3.0, 10.4, "4 Ga at 2.28–2.38 Å", 1.06], [-0.8, 0.2, -3.5, "3 Ga + 1 N at 2.19–2.57 Å", 0.19], [-11.8, 1.6, -0.3, "4 Ga at 2.25–2.27 Å", 0.04, "between the dislocations"], [0.1, -3.0, -8.0, "4 Ga at 2.19–2.23 Å", -0.96]]}, "structures_in_r²SCAN": {"about": "Of the main states. Atoms are given in Å from the guest, with z along the line, and at the core y normal to {1-100}. The crystal's nearest neighbours are 1.95 Å apart. A Löwdin charge depends on its basis, and suits only a comparison of the two places.", "clean_core": {"period_ang": 5.18, "in_5.18_ang_of_line": {"rings_of_3_4_5_or_7_atoms": {"4": 1, "5": 2, "7": 2}, "atoms_without_their_four_usual_neighbours": {"Ga bonded to 1 Ga and 3 N": 2, "N bonded to 3 Ga and 1 N": 2}}, "shortest_and_longest_bonds_ang": {"Ga–N": [1.87, 2.1], "Ga–Ga": [2.23, 2.23], "N–N": [1.57, 1.57]}, "least_and_greatest_bond_angle_deg": [81, 135]}, "at_the_core": {"ang_from_the_core's_middle": 3.6, "side": "away from the extra half-plane (stretched)", "clean_site's_Voronoi_volume_percent_over_the_crystal's": 18.4, "clean_site's_neighbours": {"Ga": 4}, "electron's_potential_energy_at_the_clean_site_over_the_far_atoms'_eV": -0.32, "nearest_atoms": "4 Ga at 2.32–2.41 Å", "ang_off_its_site": 0.13, "host_atoms_that_moved_over_0.3_bonds": 0, "Lowdin_charge_e": -0.13, "moment_added_to_the_cell_muB": 0.0, "charge_correction_eV": 0.05, "atoms": ["S 0.00 0.00 0.00", "Ga 0.00 0.17 -2.31", "Ga 0.00 2.26 0.66", "Ga 2.21 -0.67 0.70", "Ga -2.20 -0.70 0.70", "Ga 0.00 0.20 3.19", "N 1.90 -0.56 2.61", "N -1.89 -0.58 2.61", "N -1.85 -0.58 -2.66", "N 1.86 -0.56 -2.67", "N 0.00 2.10 2.60", "N 0.00 2.09 -2.66", "N -1.70 2.98 -0.02", "N 1.70 2.99 -0.02", "N 2.50 -2.39 -0.07", "N -2.50 -2.41 -0.07"]}, "in_the_perfect_crystal": {"nearest_atoms": "4 Ga at 2.26–2.27 Å", "ang_off_its_site": 0.01, "host_atoms_that_moved_over_0.3_bonds": 0, "Lowdin_charge_e": -0.09, "moment_added_to_the_cell_muB": 0.0, "charge_correction_eV": 0.05, "atoms": ["S 0.00 0.00 0.00", "Ga -1.84 1.06 0.75", "Ga 1.84 1.06 0.75", "Ga 0.00 -2.13 0.75", "Ga 0.00 0.00 -2.27", "Ga 0.00 0.00 3.23", "N -1.62 0.94 -2.63", "N 1.62 0.94 -2.63", "N 0.00 -1.88 -2.63", "N -3.24 0.00 0.01", "N -1.63 2.81 0.01", "N 3.25 0.00 0.01", "N 1.62 -2.81 0.01", "N 1.63 2.81 0.01", "N -1.62 -2.81 0.01", "N 1.62 0.94 2.65", "N 0.00 -1.87 2.65", "N -1.62 0.94 2.65"]}}, "run_times": ["r²SCAN relaxation of the host alone in the dipole's cell, with a search for lower electronic states, in our DFT code (680 atoms): 716 s on 32 vCPUs (AMD EPYC).", "a search of a defect's sites and shapes, with the learned potential PET-MAD, 2 runs (672 to 680 atoms): 212 to 308 s each on 16 vCPUs (AMD EPYC).", "r²SCAN relaxation of the defect in the dipole's cell, with a search for lower electronic states, in our DFT code, 12 runs (680 atoms): 1,160 to 3,646 s each on 32 vCPUs (AMD EPYC, Intel Xeon).", "relaxations with a learned potential, and not DFT, 8 runs (672 to 680 atoms): 5 to 18 s each on one shared H100.", "r²SCAN relaxation of the defect in the dipole's cell, with a search for lower electronic states, in our DFT code, 3 runs (680 atoms): 50 to 209 s each on one H100.", "r²SCAN relaxation of the host after the guest has left, in the dipole's cell, with a search for lower electronic states, in our DFT code, 2 runs (680 atoms): 1,054 to 2,605 s each on 32 vCPUs (AMD EPYC, Intel Xeon).", "HSE06 single point of the defect in the dipole's cell, with a search for lower electronic states, in our DFT code (680 atoms): 88 s on one H100.", "HSE06 single point of the host alone in the dipole's cell, with a search for lower electronic states, in our DFT code (680 atoms): 82 s on one H200.", "HSE06 single point of the defect in the dipole's cell, with a search for lower electronic states, in our DFT code, 2 runs (680 atoms): 80 to 83 s each on one H200.", "r²SCAN relaxation of carriers that the clean core traps, in the dipole's cell, with a search for lower electronic states, in our DFT code, 8 runs (680 atoms): 849 to 7,930 s each on 32 vCPUs (AMD EPYC, Intel Xeon).", "HSE06 single point of carriers that the clean core traps, in the dipole's cell, with a search for lower electronic states, in our DFT code (680 atoms): 81 s on one H200.", "HSE06 single point of carriers that the clean core traps, in the dipole's cell, with a search for lower electronic states, in our DFT code, which lacked memory, which ended unfinished, 2 runs: 1,115 to 1,373 s each on 60 vCPUs (Intel Xeon).", "HSE06 single point of carriers that the clean core traps, in the dipole's cell, with a search for lower electronic states, in our DFT code (680 atoms): 106 s on one H100.", "HSE06 single point of carriers that the clean core traps, in the dipole's cell, with a search for lower electronic states, in our DFT code (680 atoms): 3,462 s on 32 vCPUs (Intel Xeon).", "dielectric-dependent r²SCAN hybrid single point of the defect in the dipole's cell, with a search for lower electronic states, in our DFT code (680 atoms): 102 s on one H200.", "dielectric-dependent r²SCAN hybrid single point of the host alone in the dipole's cell, with a search for lower electronic states, in our DFT code (680 atoms): 101 s on one H200.", "r²SCAN relaxation of the host alone in the perfect supercell, with a search for lower electronic states, in our DFT code (672 atoms): 531 s on 32 vCPUs (AMD EPYC).", "r²SCAN relaxation of the defect in the perfect supercell, with a search for lower electronic states, in our DFT code, 3 runs (672 atoms): 1,334 to 1,501 s each on 32 vCPUs (AMD EPYC, Intel Xeon).", "HSE06 single point of the defect in the perfect supercell, with a search for lower electronic states, in our DFT code (672 atoms): 119 s on one H200.", "HSE06 single point of the host alone in the perfect supercell, with a search for lower electronic states, in our DFT code (672 atoms): 81 s on one H100.", "dielectric-dependent r²SCAN hybrid single point of the defect in the perfect supercell, with a search for lower electronic states, in our DFT code (672 atoms): 106 s on one H200.", "dielectric-dependent r²SCAN hybrid single point of the host alone in the perfect supercell, with a search for lower electronic states, in our DFT code (672 atoms): 99 s on one H200."]}